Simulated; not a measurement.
{"formula": "Ba2La3Si3O12F", "space_group": "P6_3/m", "property": "large polarons", "method": {"name": "r²SCAN, by Fröhlich's model and Feynman's solution of it, from the band masses, the Born charges and the vibrations at Γ", "program": "dft", "known_error": "In our tests on six simple semiconductors and halides, the electrons' coupling lay within 20% of the value that follows from measurements in five (listed by Devreese, arXiv:cond-mat/0004497) and was half of it in CuCl (whose measured phonon we took from memory), and holes, edges of d or f bands and compounds of Pb, Bi or Po weren't tested."}, "notes": ["Masses are in electron masses, at the polar phonons' energy from each band edge, and α is the Fröhlich coupling. The model leaves out short-range forces, which can trap a carrier whatever its α.", "The remaining notes are on the crystal's structure and ground state.", "The gap in r²SCAN is typically 20 to 30% too narrow, by our tests."], "caution": "Some of these results are doubtful; see the notes after them.", "structure": {"cell": {"a": 9.937, "c": 7.395}, "sites": [["Ba", "4f", "1/3", "2/3", 0.0029], ["La", "6h", 0.2566, 0.0071, 0.25], ["Si", "6h", 0.0193, 0.638, 0.25], ["O", "6h", 0.0906, 0.5211, 0.25], ["O", "6h", 0.457, 0.2882, 0.25], ["O", "12i", 0.0866, 0.7555, 0.0752], ["F", "2a", 0, 0, 0.25]], "relaxed_in": "r²SCAN", "starting_structure": "a calculated one from the Open Quantum Materials Database"}, "values": {"electron_frohlich_coupling": 14.5, "electron_polaron_binding_meV": null, "electron_polaron_mass_m_e": null, "hole_frohlich_coupling": 7.9, "hole_polaron_binding_meV": null, "hole_polaron_mass_m_e": null, "mean_longitudinal_polar_phonon_meV": 54}, "ground_state": {"method": "r²SCAN", "program": "dft", "energy_above_hull_meV_per_atom": 0, "magnetic_order": "none"}, "notes_on_the_results": {"notes": ["ε∞ is 3.28 and ε₀ is 12.8, and 1/ε∞ − 1/ε₀, as a mean over directions, is 0.227. The longitudinal polar modes that screen most lie between 35 and 121 meV. One mean stands for them only roughly.", "Electrons, at Γ: the conductivity mass is 15, and α uses ⟨√m⟩² = 15. Summed over the polar modes, α is 14.52, and with a mean phonon of 54 meV the length √(ħ/2mω) is 2.2 Å. The polaron is bound by 1360 meV, and its mass is 11000. The polaron's binding and mass count as no value, since so strongly coupled a carrier may well trap itself and hop, which a large polaron's model doesn't describe.", "Holes, at Γ: the conductivity mass is 4.2, and α uses ⟨√m⟩² = 4.5. Summed over the polar modes, α is 7.90, and with a mean phonon of 54 meV the length √(ħ/2mω) is 4.0 Å. The polaron is bound by 513 meV, and its mass is 200. The polaron's binding and mass count as no value, since so strongly coupled a carrier may well trap itself and hop, which a large polaron's model doesn't describe."]}, "run_times": {"this_property": ["r²SCAN DFPT Γ-point phonons, permittivity and Born charges with their ground state (42 atoms, 3×3×3 k-mesh, further k-points of its own for the field's response): 2.7 min on 16 vCPUs (AMD EPYC).", "r²SCAN single point with band energies (42 atoms, 3×3×3 k-mesh, bands at 49 k-points): 36 s on 16 vCPUs (AMD EPYC).", "Together these used 53 vCPU-minutes."]}}